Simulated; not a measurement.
{"material": "amorphous SiO₂/largely crystalline HfO₂ with an oxide layer of 50% Ag and 50% Ba", "family": "dipole layers between amorphous silica and largely crystalline hafnia", "design": {"dopant": "Ag", "codopant": "Ba", "share": 50}, "added_cations_1e14_per_cm2": {"Ag": 3.63, "Ba": 3.63}, "method": "Learned potentials made this structure. NEP89 quenched the two films, and PET-MAD relaxed them, and then, with every mass set to 25 u, melted the middle of the stack at 5000 K, held it at 3200 K for 4.5 ps, cooled it to 1400 K in 9 ps and then to 100 K, and relaxed it. r²SCAN at 500 eV (PAW, Γ point, dipole correction) then relaxed it for up to 12 steps, towards 0.12 eV/Å. Atoms tagged 0 stayed where the potentials put them, and those tagged 2 moved as one body. The undoped stacks' and crystalline oxides' values were calculated beforehand in the DFT code, with the same PAW files. A threshold shift is the vacuum step of a blank, which is the same stack with a layer of HfO₂, less this stack's.", "check_against_measurements": "This method missed its check: for six elements, differences between mean shifts were 0.32 V off, where 0.25 was allowed and predicting no change gives 0.44. That supports a large change's direction, and not its size. The other quantities are unchecked. No measured shift was compared for Ag. No measured shift was compared for Ba.", "limits": "There is no silicon channel, gate metal or fixed charge, and the layer was put at the interface by hand. The potentials have no explicit long-range electrostatics. PET-MAD's energies favour large dipoles more than r²SCAN's do, so it probably exaggerates differences between layers. The slab's free faces can set its gap. The melt's height is fixed by an assumed volume for each oxide, which the added thickness mostly repeats.", "note": "This is one small glass. Its step scatters from glass to glass by 0.6 to 1.2 V, depending on the layer, so only the mean of many is a prediction. A state's shares are as the DFT code divides it among the atoms, and another division would give other shares.", "zero_of_the_shifts": "The blank only adds HfO₂ to HfO₂, which should shift nothing, yet its vacuum step lies 0.26 ± 0.05 V from that of the stack with no layer, for an unknown cause. So the zero of these shifts is unsure by about that much, and those from the blank were mostly more negative than the measured ones.", "threshold_shift_of_all_cells_V": {"mean": -1.157, "standard_error": 0.089, "cells": 121, "mean_from_the_stack_with_no_layer": -0.899}, "r2SCAN": {"vacuum_step_hafnia_less_silica_eV": -1.855, "slab_gap_eV": 2.677, "highest_filled_state_shares": {"Si": 0.01, "O": 0.45, "Hf": 0.02, "Ba": 0.0, "Ag": 0.51}, "lowest_empty_state_shares": {"Si": 0.02, "O": 0.45, "Hf": 0.15, "Ba": 0.04, "Ag": 0.34}, "threshold_shift_V": -0.45, "largest_force_left_eV_per_angstrom": 0.111, "dopants": {"Ag": {"effective_coordination_number": 2.87, "oxygen_bond_angstrom": 2.242, "share_of_its_oxygens_on_Si": 0.56, "share_of_its_oxygens_on_Hf": 0.44}, "Ba": {"effective_coordination_number": 6.26, "oxygen_bond_angstrom": 2.753, "share_of_its_oxygens_on_Si": 0.68, "share_of_its_oxygens_on_Hf": 0.41}}, "Si_O_Si_bridges": 43, "oxygens_on_one_Si": 10, "O_O_bonds": 0}, "structure_from_the_learned_potentials": {"cell_angstrom": [10.5, 10.5, 29.0], "elements": "Si O Si Si Si O O Si O O Si O O O O O Si O Si O O O O Si O Si Si O O O O Si O O O Si Si Si O O O Si Si Si Si O Si O O O O O O Si O O Si O O O O O O O O O Si O O Si O O Hf Hf O O O O Hf O Hf O O O O O O O Hf O O O O Hf Hf O O O Hf Hf O O Hf Hf O O O Hf O O O O O O O Hf Hf O Hf O O O O O O O O Hf O Hf O Hf Hf O O Hf O Hf O Hf O Hf Hf O O O Ba O Ag Ag O Ag Ba Ba Ba O Ag O", "tags": "00010100000110000111010101100011010000111011011010101100001101001110101121222121112211121121222212212221221122112221221111221112121121122122111111111111111111", "positions_angstrom": [[4.517, 4.554, 6.144], [3.075, 4.313, 6.837], [4.161, 9.939, 6.161], [5.222, 0.558, 11.551], [8.043, 7.101, 6.227], [4.366, 0.696, 10.179], [4.951, 3.144, 5.488], [3.866, 0.668, 8.642], [1.1, 3.578, 8.504], [8.564, 9.489, 8.593], [5.426, 1.963, 6.505], [9.377, 0.055, 10.894], [3.173, 3.26, 13.541], [9.339, 2.092, 8.232], [1.422, 2.11, 6.397], [8.844, 5.83, 5.63], [1.598, 0.598, 6.978], [6.804, 0.488, 11.299], [5.387, 3.431, 16.455], [4.656, 9.779, 12.339], [9.036, 8.365, 6.289], [2.247, 8.664, 11.722], [6.899, 2.22, 7.07], [1.422, 7.643, 10.695], [2.257, 0.732, 8.456], [4.084, 6.254, 10.532], [9.228, 9.108, 10.069], [7.51, 6.721, 7.724], [4.508, 1.939, 7.858], [8.569, 0.456, 6.336], [3.432, 8.221, 14.037], [0.511, 5.776, 12.991], [5.689, 4.797, 7.251], [4.725, 5.358, 13.848], [2.621, 10.382, 5.942], [6.006, 6.187, 8.023], [9.541, 4.578, 6.346], [8.461, 1.982, 6.851], [5.013, 1.776, 12.622], [5.351, 6.068, 9.528], [0.327, 8.533, 9.896], [9.264, 9.726, 7.125], [3.535, 4.765, 12.989], [3.722, 8.474, 12.489], [1.624, 3.633, 6.951], [0.532, 1.98, 12.705], [8.284, 0.642, 11.98], [5.227, 0.574, 5.69], [3.794, 4.866, 11.366], [0.638, 4.596, 6.087], [2.074, 5.432, 13.34], [5.017, 7.252, 7.302], [8.558, 10.413, 13.366], [4.087, 1.982, 13.959], [9.304, 4.631, 7.979], [4.519, 5.859, 5.153], [5.155, 7.275, 5.676], [0.322, 10.137, 7.17], [8.316, 8.101, 10.856], [3.113, 0.829, 14.479], [6.736, 7.377, 5.292], [0.551, 6.597, 11.599], [4.384, 8.617, 5.255], [4.37, 9.854, 7.801], [2.637, 6.824, 9.933], [9.979, 3.477, 10.465], [10.004, 2.968, 12.014], [8.979, 3.137, 5.829], [4.52, 7.327, 11.67], [10.008, 3.449, 8.864], [4.061, 4.429, 16.602], [10.066, 4.418, 12.877], [3.678, 2.927, 22.327], [1.79, 6.754, 19.65], [8.922, 1.516, 21.841], [3.68, 1.554, 23.801], [1.931, 4.044, 22.024], [5.67, 10.353, 18.592], [0.18, 2.93, 22.322], [6.776, 4.107, 16.223], [5.358, 1.505, 19.681], [10.326, 5.398, 19.664], [5.427, 1.516, 21.841], [3.676, 6.814, 23.772], [3.673, 0.215, 20.112], [0.138, 7.875, 20.088], [8.701, 10.147, 18.368], [1.933, 9.301, 22.013], [5.554, 6.585, 19.764], [3.669, 2.739, 20.133], [7.179, 4.375, 23.845], [1.864, 5.292, 18.189], [3.675, 4.372, 23.847], [0.182, 8.184, 22.293], [5.427, 5.522, 23.41], [8.927, 4.042, 22.03], [2.335, 0.051, 17.963], [3.685, 9.61, 23.831], [8.932, 0.26, 23.419], [0.447, 9.63, 17.693], [5.427, 4.042, 22.035], [0.181, 4.375, 23.84], [7.182, 8.181, 22.297], [3.424, 3.99, 18.471], [0.178, 6.814, 23.765], [5.424, 6.769, 21.819], [3.905, 5.465, 19.685], [8.768, 6.663, 19.718], [5.436, 9.299, 22.016], [1.931, 6.774, 21.814], [10.147, 4.844, 16.579], [7.16, 5.467, 19.683], [7.176, 1.556, 23.802], [0.183, 9.612, 23.831], [0.181, 1.556, 23.792], [9.077, 1.338, 19.584], [3.683, 8.182, 22.294], [7.176, 6.815, 23.773], [9.342, 6.588, 16.012], [2.148, 8.066, 18.145], [0.091, 6.648, 14.265], [7.204, 2.113, 20.099], [8.923, 6.771, 21.815], [7.185, 9.611, 23.836], [7.167, 8.073, 20.118], [1.819, 2.728, 18.12], [0.327, 0.156, 19.572], [1.93, 5.522, 23.403], [6.632, 9.256, 16.099], [7.176, 2.928, 22.328], [0.224, 2.662, 20.199], [7.088, 8.955, 17.96], [8.928, 5.522, 23.406], [8.363, 7.259, 17.776], [0.097, 8.054, 16.482], [5.434, 0.26, 23.42], [1.935, 1.518, 21.839], [0.124, 3.939, 18.368], [8.931, 9.299, 22.014], [1.934, 0.26, 23.417], [5.259, 7.79, 18.148], [1.946, 1.301, 19.678], [3.792, 9.273, 18.711], [5.112, 2.667, 17.939], [3.614, 7.952, 20.226], [9.294, 2.504, 18.047], [0.627, 9.872, 13.573], [5.122, 2.413, 15.165], [8.088, 7.557, 12.814], [8.47, 10.45, 15.612], [8.49, 2.302, 12.185], [4.771, 10.038, 15.353], [7.084, 4.251, 13.77], [1.007, 2.517, 15.255], [2.548, 6.611, 15.85], [7.878, 6.594, 14.685], [5.753, 7.419, 14.659], [0.186, 0.282, 16.134]]}, "structure_after_r2SCAN": {"cell_angstrom": [10.5, 10.5, 29.0], "elements": "Si O Si Si Si O O Si O O Si O O O O O Si O Si O O O O Si O Si Si O O O O Si O O O Si Si Si O O O Si Si Si Si O Si O O O O O O Si O O Si O O O O O O O O O Si O O Si O O Hf Hf O O O O Hf O Hf O O O O O O O Hf O O O O Hf Hf O O O Hf Hf O O Hf Hf O O O Hf O O O O O O O Hf Hf O Hf O O O O O O O O Hf O Hf O Hf Hf O O Hf O Hf O Hf O Hf Hf O O O Ba O Ag Ag O Ag Ba Ba Ba O Ag O", "tags": "00010100000110000111010101100011010000111011011010101100001101001110101121222121112211121121222212212221221122112221221111221112121121122122111111111111111111", "positions_angstrom": [[4.517, 4.554, 6.144], [3.075, 4.313, 6.837], [4.161, 9.939, 6.161], [5.212, 0.502, 11.496], [8.043, 7.101, 6.227], [4.323, 0.713, 10.173], [4.951, 3.144, 5.488], [3.866, 0.668, 8.642], [1.1, 3.578, 8.504], [8.564, 9.489, 8.593], [5.426, 1.963, 6.505], [9.363, -0.034, 10.912], [3.09, 3.168, 13.217], [9.339, 2.092, 8.232], [1.422, 2.11, 6.397], [8.844, 5.83, 5.63], [1.598, 0.598, 6.978], [6.771, 0.382, 11.156], [5.108, 3.614, 16.253], [4.586, 9.738, 12.256], [9.036, 8.365, 6.289], [2.142, 8.643, 11.608], [6.899, 2.22, 7.07], [1.378, 7.613, 10.553], [2.257, 0.732, 8.456], [3.989, 6.264, 10.409], [9.21, 9.056, 10.032], [7.51, 6.721, 7.724], [4.508, 1.939, 7.858], [8.569, 0.456, 6.336], [3.292, 8.207, 13.909], [0.372, 5.77, 12.845], [5.689, 4.797, 7.251], [4.556, 5.328, 13.661], [2.621, 10.382, 5.942], [6.006, 6.187, 8.023], [9.541, 4.578, 6.346], [8.461, 1.982, 6.851], [5.085, 1.708, 12.586], [5.33, 6.041, 9.512], [0.272, 8.488, 9.777], [9.264, 9.726, 7.125], [3.359, 4.73, 12.823], [3.608, 8.466, 12.369], [1.624, 3.633, 6.951], [0.38, 1.992, 12.703], [8.208, 0.598, 11.903], [5.227, 0.574, 5.69], [3.558, 4.899, 11.204], [0.638, 4.596, 6.087], [1.878, 5.3, 13.314], [5.017, 7.252, 7.302], [8.382, 10.385, 13.309], [4.013, 1.968, 13.792], [9.304, 4.631, 7.979], [4.519, 5.859, 5.153], [5.155, 7.275, 5.676], [0.322, 10.137, 7.17], [8.292, 8.005, 10.745], [3.019, 0.825, 14.304], [6.736, 7.377, 5.292], [0.566, 6.478, 11.406], [4.384, 8.617, 5.255], [4.37, 9.854, 7.801], [2.609, 6.888, 9.731], [9.944, 3.482, 10.45], [9.87, 2.965, 11.982], [8.979, 3.137, 5.829], [4.412, 7.319, 11.563], [10.008, 3.449, 8.864], [3.716, 4.533, 16.345], [9.876, 4.443, 12.801], [3.38, 3.149, 22.072], [1.505, 6.987, 19.407], [8.623, 1.738, 21.586], [3.382, 1.777, 23.546], [1.633, 4.267, 21.77], [5.412, 10.556, 18.359], [-0.119, 3.152, 22.067], [6.467, 4.356, 16.066], [5.077, 1.703, 19.439], [10.018, 5.607, 19.416], [5.128, 1.738, 21.586], [3.378, 7.036, 23.517], [3.392, 0.418, 19.866], [-0.148, 8.1, 19.838], [8.411, 10.393, 18.127], [1.635, 9.523, 21.758], [5.273, 6.806, 19.51], [3.371, 2.941, 19.899], [6.88, 4.597, 23.59], [1.59, 5.497, 18.009], [3.377, 4.594, 23.592], [-0.117, 8.407, 22.038], [5.128, 5.745, 23.156], [8.629, 4.264, 21.775], [2.068, 0.27, 17.732], [3.386, 9.833, 23.576], [8.633, 0.482, 23.164], [0.182, 9.85, 17.454], [5.128, 4.265, 21.78], [-0.118, 4.597, 23.585], [6.883, 8.403, 22.042], [3.144, 4.188, 18.257], [-0.12, 7.037, 23.51], [5.126, 6.992, 21.564], [3.651, 5.67, 19.443], [8.484, 6.874, 19.469], [5.138, 9.521, 21.761], [1.632, 6.996, 21.56], [9.952, 5.075, 16.347], [6.874, 5.694, 19.42], [6.878, 1.779, 23.547], [-0.116, 9.834, 23.576], [-0.118, 1.778, 23.537], [8.777, 1.572, 19.323], [3.384, 8.404, 22.04], [6.878, 7.037, 23.518], [9.141, 6.8, 15.773], [1.851, 8.282, 17.9], [-0.073, 6.769, 14.015], [6.909, 2.337, 19.864], [8.624, 6.993, 21.561], [6.887, 9.834, 23.581], [6.878, 8.294, 19.866], [1.541, 2.938, 17.889], [0.033, 0.384, 19.326], [1.632, 5.745, 23.149], [6.484, 9.376, 15.839], [6.878, 3.15, 22.073], [-0.07, 2.883, 19.948], [6.836, 9.158, 17.713], [8.63, 5.744, 23.151], [8.183, 7.502, 17.536], [-0.138, 8.348, 16.11], [5.135, 0.482, 23.165], [1.636, 1.74, 21.584], [-0.161, 4.146, 18.128], [8.633, 9.522, 21.759], [1.636, 0.483, 23.162], [4.99, 7.996, 17.885], [1.658, 1.505, 19.435], [3.524, 9.495, 18.452], [4.834, 2.876, 17.743], [3.327, 8.172, 19.965], [8.981, 2.743, 17.797], [0.444, 9.847, 13.556], [4.93, 2.521, 15.029], [7.862, 7.624, 12.687], [8.199, 10.894, 15.48], [8.371, 2.264, 12.07], [4.596, 10.06, 15.19], [6.941, 4.3, 13.621], [1.034, 2.692, 15.09], [2.272, 6.74, 15.673], [7.65, 6.655, 14.535], [5.529, 7.412, 14.524], [-0.018, 0.561, 15.963]]}, "run_times": ["melt and quench of 2 cells with the learned potential PET-MAD, 64 runs (158 atoms): 1,926 to 5,491 s each on 4 vCPUs (AMD EPYC, Intel Xeon).", "r²SCAN relaxation, 122 runs (158 atoms): 113 to 1,238 s each on 16 vCPUs (AMD EPYC, Intel Xeon).", "HSE06 single point, 3 runs (158 atoms): 436 to 869 s each on 16 vCPUs (AMD EPYC, Intel Xeon)."]}